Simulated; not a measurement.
{"formula": "Y2O3", "space_group": "P-3m1", "property": "doping limits", "method": {"name": "r²SCAN supercells of the charged native defects, at one k-point, corrected for their size, and set against HSE06's band edges", "program": "VASP 6.6.1, with our DFT code for the band edges and the permittivity, and pydefect 0.10.1 for the correction", "known_error": "Where two crystals' limits differed by 0.75 eV or more, the one with the lower value had reached the higher measured carrier density in 26 of 26 p-type pairs, mostly against three oxides, and 36 of 47 n-type ones, and in wide gaps the limits can be too hopeful by 0.7 eV or more."}, "notes": ["The limits are from vacancies of Y and O; interstitial Y and O; the antisites O on Y and Y on O. Net charges are in brackets, with any spin. With its electrons paired, each is taken at its usual charges, or, if it has none, at growing charges of both signs, up to one that is too great for it, and beyond 4 only as far as its ions' full charges lead. Unpaired electrons are tried where one of those states has a level for them. A listed state needn't be the defect's stable one anywhere in the gap, and at a high charge may include carriers that the host traps beside it. The supercell has 70 atoms, and its images lie 9.7 Å apart. There, at one mean-value k-point, away from Γ, VASP relaxed 58 defect structures with PBEsol, and then, with r²SCAN, each defect's best at each charge that it held. A relaxation stops, often at its first step in the second functional, once it is predicted to gain under 4 meV more in the first or 8 meV in the second, and that gain is counted. One that runs out of steps may have up to 50 meV left. The size correction (after Kumagai and Oba) uses a static permittivity of 18.7 to 19.1 by axis.", "A limit is the Fermi level at which the first of these native defects costs nothing, and says nothing of whether a dopant dissolves or is shallow.", "The remaining notes are on the crystal's structure and ground state.", "The gap in r²SCAN is typically 20 to 30% too narrow, by our tests."], "caution": "Some of these results are doubtful; see the notes after them.", "values": {"host_band_gap_eV": 5.75, "p_type_limit_above_valence_band_eV": 1.52, "n_type_limit_below_conduction_band_eV": 0.08, "growth_for_these_limits": "the best for each doping"}, "structure": {"cell": {"a": 3.656, "c": 5.847}, "sites": [["Y", "2d", "1/3", "2/3", 0.2492], ["O", "1a", 0, 0, 0], ["O", "2d", "1/3", "2/3", 0.6467]], "relaxed_in": "r²SCAN", "starting_structure": "a calculated one from the Open Quantum Materials Database"}, "ground_state": {"method": "r²SCAN", "program": "our DFT code", "energy_above_hull_meV_per_atom": 55, "magnetic_order": "none"}, "notes_on_the_results": {"notes": ["Aligned by the mean electrostatic potential, HSE06's valence-band top lies 0.73 eV below r²SCAN's, and its conduction-band bottom 0.32 eV above r²SCAN's, whose gap is 4.69 eV with the supercell's settings. The chemical potentials are bounded by the crystal's competing phases, calculated in our DFT code with r²SCAN at 0 K, and by O₂ at 1000 K and 1 bar, with free energies from CODATA and the NIST-JANAF tables. Any lower form of its own formula is ignored.", "p-type limit: 1.52 eV, counted from the valence-band top into the gap. With the Fermi level there, the O vacancy (2+) costs nothing. This is in the growth that favours p-type doping most, with chemical potentials, counted from the elements at 0 K, of −7.89 eV for Y and −1.10 eV for O, in equilibrium with O₂ gas at 1000 K and 1 bar.", "In that growth, with the Fermi level at the valence-band top, the formation energies, in the order in which the donors would pin it, are −3.04 eV for the O vacancy (2+), −0.17 eV for Y on O (5+), −0.13 eV for interstitial Y (4+, spin 1/2), 0.31 eV for interstitial Y (3+), 0.75 eV for Y on O (4+, spin 1/2), 5.03 eV for Y on O (3+, spin 1), 4.84 eV for interstitial Y (2+, spin 1/2), 9.73 eV for Y on O (2+, spin 1/2), 5.88 eV for O on Y (+, spin 1) and 14.77 eV for Y on O (+, spin 1). For a lower form of Y on O (5+) there is only a rough estimate from PBEsol, by which it would pin the Fermi level later. Around the O vacancy (2+), one O atom nearby moves 1.0 Å towards the site, and then has 4 Y at 2.18 to 2.37 Å, while 7 other O atoms move 0.5 to 1.0 Å.", "n-type limit: 0.08 eV, counted from the conduction-band bottom into the gap. With the Fermi level there, the Y vacancy (3−) costs nothing. This is in the growth that favours n-type doping most, with chemical potentials, counted from the elements at 0 K, of 0.00 eV for Y and −6.36 eV for O, in equilibrium with elemental Y.", "In that growth, with the Fermi level at the conduction-band bottom, the formation energies, in the order in which the acceptors would pin it, are −0.23 eV for the Y vacancy (3−), 1.03 eV for O on Y (5−), 0.60 eV for interstitial O (2−), 4.13 eV for O on Y (4−, spin 1/2), 5.97 eV for Y on O (4−, spin 3/2), 6.17 eV for Y on O (3−, spin 1), 7.15 eV for O on Y (3−), 7.24 eV for Y on O (2−, spin 1/2), 4.37 eV for interstitial O (−, spin 1/2), 10.92 eV for O on Y (2−, spin 1/2), 7.06 eV for Y on O (−) and 15.07 eV for O on Y (−). Where a defect costs more at a greater charge, by these energies it never takes that charge with the Fermi level in the gap. For a lower form of Y on O (2−, spin 1/2) there is only a rough estimate from PBEsol, by which it would pin the Fermi level later. Around the Y vacancy (3−), its 7 nearest O (at first 2.20 to 2.56 Å away) move by up to 0.9 Å outwards.", "HSE06 often falls short in a gap this wide. DD-RSH-CAM, a hybrid whose exact exchange follows the crystal's screening in r²SCAN, puts the band edges 7.0 eV apart, by our DFT code and without spin–orbit coupling. In oxides that is often 0.5 eV or more too wide. With its edges in place of HSE06's, the same defects would give a p-type limit of 2.34 eV and an n-type limit of 0.53 eV. In our tests on four oxides and nitrides, published n-type limits lay within about 0.2 eV of DD-RSH-CAM's, and three p-type ones between the two hybrids'.", "O on Y (3+), O on Y (2+) and the Y vacancy (2−) are left out, since each doesn't hold that charge here, and takes electrons from the valence band or from distant atoms. Whether a defect holds a charge was tested only in PBEsol or r²SCAN, so a state that is left out might be held with the Fermi level between r²SCAN's band edge and HSE06's. A hole or an electron in a wide orbital that is made of a band's own states is taken to move with that band's edge from r²SCAN to HSE06. The formation energies above include that change, which is 0.32 eV for Y on O (2−, spin 1/2).", "The remaining notes are on the crystal's structure and ground state.", "The crystal lies 55 meV per atom above another structure of this formula, a measured one (COD 1513300) in space group Ia-3."]}, "run_times": {"this_property": ["Our DFT code, r²SCAN single point (5 atoms, 196 k-points): 2 s on 4 vCPUs (AMD EPYC 9R45).", "Our DFT code, HSE06 single point with band energies (5 atoms, 100 k-points, bands at 2 k-points): 12 s on 16 vCPUs (AMD EPYC).", "Our DFT code, r²SCAN single point with band energies (5 atoms, 320 k-points, bands at 4 k-points): 6 s on 4 vCPUs (AMD EPYC).", "Our DFT code, r²SCAN DFPT Γ-point phonons, permittivity and Born charges with their ground state (5 atoms, 196 k-points, further k-points of its own for the field's response): 24 s on 4 vCPUs (Intel Xeon Platinum 8175M).", "pydefect, finite-size charge corrections, 86 runs: 2 to 4 s each on 4 vCPUs, summing to 3.3 min.", "Our DFT code, r²SCAN DFPT permittivity and Born charges with their ground state (5 atoms, 196 k-points, further k-points of its own for the field's response): 10 s on 4 vCPUs (Intel Xeon Platinum 8488C).", "Our DFT code, RPA@r²SCAN dielectric matrix at one q-point with its ground state (5 atoms, 9 k-points, 607 empty bands, 150 eV screening cutoff): 4 s on 4 vCPUs (AMD EPYC).", "Our DFT code, DD-RSH-CAM single point (5 atoms, 100 k-points): 10 s on 16 vCPUs (AMD EPYC).", "Our DFT code, DD-RSH-CAM's screened stand-in single point with band energies (5 atoms, 100 k-points, bands at 2 k-points): 15 s on 16 vCPUs (AMD EPYC).", "Its runs, timed or not, include those on the perfect crystal, and any on an element, but not those behind its hull of competing phases."]}}